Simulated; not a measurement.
{"formula": "SrInAs", "space_group": "Pnma", "property": "Seebeck coefficient against doping and temperature", "of": {"carriers": "holes"}, "method": {"name": "Boltzmann equation at a constant relaxation time, on HSE06's bands with spin–orbit coupling, as our own script fitted them to its levels and r²SCAN's", "program": "The DFT code and BoltzTraP2 26.3.1", "known_error": "In our tests on five undoped semimetals at 300 K, it had the wrong sign in two, and missed the measured coefficients by 8 to 79 μV/K, while it gave another, Fe₂VAl, a false gap of about 1 eV. In later tests with the DFT code on ScAs and WSi₂, whose bands overlap by over 1 eV, it had the right signs, and missed their small coefficients by up to 7 μV/K. Our only test on a doped crystal whose bands overlap by over 0.1 eV in r²SCAN was Cu₃SbSe₄, which is really a semiconductor, and there it missed measured coefficients by up to 370 μV/K. Our checks add no k-points between the lines that a note describes, so a value can occasionally be off by several times what they show, above all where many bands cross near an edge, as in a supercell."}, "notes": ["Each mass is that of one parabolic band with as many holes and the same conductivity or Seebeck coefficient. Those are of the holes alone, and count the undoped crystal's own among them.", "The values without an axis are for grains of all orientations side by side.", "While one sign of carrier conducts, the coefficient depends on how the relaxation time changes with energy, and not on its length. The second set of values has scattering in proportion to the density of states, which in doped crystals missed measurements by more, nearly always falling short, and sometimes had the wrong sign. Among undoped semimetals it had the measured sign in CoSi, NbP, NbAs, TaAs and ScAs, but on r²SCAN's bands not in Fe₂VAl.", "Doping only moves the Fermi level in the static crystal's bands, which is crude at 10²¹ per cm³. Phonon drag and polarons are left out, and whether the crystal can be so doped or so heated isn't calculated."], "caution": "Some of these results are doubtful; see the notes after them.", "structure": {"cell": {"a": 7.636, "b": 4.829, "c": 9.417}, "sites": [["Sr", "4c", 0.134, 0.25, 0.1635], ["In", "4c", 0.4894, 0.25, 0.9233], ["As", "4c", 0.1481, 0.25, 0.8291]], "relaxed_in": "r²SCAN+rVV10", "starting_structure": "a calculated one from the Alexandria database"}, "values": {"net_doping_per_cm3": [1e+18, 1e+19, 1e+20, 1e+21], "seebeck_coefficient_microvolt_per_K": {"300 K": [-6, -6, 1, 11], "600 K": [-3, -2, 11, 23], "900 K": [1, 2, 14, 33]}, "seebeck_coefficient_with_scattering_by_density_of_states_microvolt_per_K": {"300 K": [5, 7, 20, 8], "600 K": [33, 34, 44, 19], "900 K": [55, 56, 62, 29]}, "seebeck_coefficient_by_axis_microvolt_per_K": {"a": {"300 K": [-40, -40, -37, null], "600 K": [-64, -64, -56, null], "900 K": [-76, -75, -67, null]}, "b": {"300 K": [28, 28, 30, 10], "600 K": [55, 55, 59, 21], "900 K": [68, 68, 71, 33]}, "c": {"300 K": [null, null, -51, null], "600 K": [null, null, -70, null], "900 K": [-88, -88, -80, null]}}, "conductivity_over_relaxation_time_1e18_per_ohm_m_s": {"300 K": [32, 32, 32, 82], "600 K": [36, 36, 36, 81], "900 K": [41, 41, 42, 80]}, "conductivity_over_relaxation_time_by_axis_1e18_per_ohm_m_s": {"a": {"300 K": [18, 18, 15, null], "600 K": [20, 19, 17, null], "900 K": [22, 22, 20, null]}, "b": {"300 K": [53, 53, 59, 190], "600 K": [59, 59, 66, 190], "900 K": [69, 70, 76, 190]}, "c": {"300 K": [null, null, 21, null], "600 K": [null, null, 25, null], "900 K": [33, 33, 30, null]}}, "undoped_seebeck_coefficient_microvolt_per_K": {"300 K": -6, "600 K": -3, "900 K": 1}, "undoped_seebeck_coefficient_with_scattering_by_density_of_states_microvolt_per_K": {"300 K": 5, "600 K": 32, "900 K": 55}, "undoped_seebeck_coefficient_by_axis_microvolt_per_K": {"a": {"300 K": -40, "600 K": -64, "900 K": -76}, "b": {"300 K": 28, "600 K": 55, "900 K": 68}, "c": {"300 K": null, "600 K": null, "900 K": -88}}, "undoped_conductivity_over_relaxation_time_1e18_per_ohm_m_s": {"300 K": 32, "600 K": 36, "900 K": 41}, "undoped_conductivity_over_relaxation_time_by_axis_1e18_per_ohm_m_s": {"a": {"300 K": 18, "600 K": 20, "900 K": 22}, "b": {"300 K": 53, "600 K": 59, "900 K": 69}, "c": {"300 K": null, "600 K": null, "900 K": 33}}, "undoped_carriers_of_each_sign_per_cm3": {"300 K": 1.3e+20, "600 K": 1.7e+20, "900 K": 2.2e+20}, "fermi_level_below_the_valence_band_top_eV": {"300 K": [0.19, 0.2, 0.22, 0.57], "600 K": [0.2, 0.2, 0.23, 0.57], "900 K": [0.21, 0.21, 0.24, 0.57]}, "conductivity_mass_in_electron_masses": {"300 K": [0.19, 0.19, 0.21, 0.34], "600 K": [0.22, 0.22, 0.24, 0.35], "900 K": [0.25, 0.25, 0.26, 0.35]}, "seebeck_mass_in_electron_masses": {"300 K": [0.5, 0.5, 0.51, 0.36], "600 K": [0.54, 0.54, 0.55, 0.38], "900 K": [0.55, 0.55, 0.55, 0.39]}, "highest_power_factor_over_relaxation_time_1e10_W_per_m_K2_s": {"300 K": 4.1, "600 K": 9.2, "900 K": 13}, "doping_at_that_power_factor_per_cm3": {"300 K": 5e+20, "600 K": 5e+20, "900 K": 7e+20}, "seebeck_coefficient_at_that_power_factor_microvolt_per_K": {"300 K": 30, "600 K": 42, "900 K": 45}, "overlap_of_these_bands_eV": 0.26}, "ground_state": {"method": "r²SCAN+rVV10", "program": "dft", "energy_above_hull_meV_per_atom": 13, "magnetic_order": "none"}, "notes_on_the_results": {"notes": ["The bands are r²SCAN's, corrected by a fit to HSE06's own levels at 62 k-points. Near the edges the fit misses a point that is left out of it by about 24 meV, on average.", "The bands have an overlap of 0.26 eV, against an overlap of 0.29 eV in r²SCAN with spin–orbit coupling. A narrow gap or an overlap can change much with the method, and these results with it. HSE06 was made self-consistent on a thin k-mesh, which can widen a narrow gap by about 0.05 eV.", "Within 0.3 eV of their top, the valence bands have maxima at a point near k = (0.31, 0, 0.1) (2 valleys) and at a point near k = (0.15, 0, 0.31) (4 valleys, 0.09 eV lower). Here k is in the reciprocal axes of the conventional cell. Valleys with a barrier of under 15 meV between them count as one. Where two bands cross, the interpolation can make the crossing look like a valley.", "The sums count the calculated bands' states within 1.2 eV of the band edges, with BoltzTraP2's limit on the Fermi function's argument (fd._FD_XMAX) set to 60. For the second set, our script finds the mean squared velocity at each energy in bins of 0.005 meV, on up to eight randomly shifted k-meshes.", "BoltzTraP2 interpolated the bands from 1,657 k-points that symmetry leaves distinct, and misses further points near the edges by about 2 meV. The crystal's lattice planes lie up to 9.4 Å apart, so each k-point near a band edge was put on a line of 12 across the zone, at right angles to those planes. As a check, the sums were repeated with lines of half as many, and with a Fourier series that is smoother from one line to the next, and on a coarser mesh of the interpolated bands, each time with other random shifts. That changes the given tables of Seebeck coefficients and conductivities by 5% or less, with a coefficient's size taken as at least 86 μV/K and at most 500. Any that it changes by over 5%, or doesn't give, is null, as is an axis's coefficient wherever its conductivity is. So is any mass or power factor that rests on one, or itself changes by over 10%, or whose best doping isn't settled.", "If the real crystal has a gap, even HSE06 may leave it too narrow or closed, since the structure was relaxed without one, which can move the bonds that set it.", "The undoped crystal's own electrons and holes change the coefficient by 10 μV/K or more up to 10²⁰ per cm³ at 300 K, up to 10²⁰ at 600 K and up to 10²⁰ at 900 K, and the second set's often at heavier doping and lower temperature too. Those values, of which some even have their sign reversed, hang on the overlap, and on giving electrons and holes the same relaxation time.", "The undoped values hang on the overlap, and the coefficient above all on the assumption that electrons and holes have the same relaxation time. At 300 and 600 K the two sets disagree even in its sign, so the bands alone don't settle it.", "The highest power factor is sought among the dopings of 10¹⁷ to 10²¹ per cm³ that give the coefficient the carriers' own sign, and leave the Fermi level within 0.5 eV of the overlap. At 300, 600 and 900 K its coefficient is under 100 μV/K in size, so the carriers' own conduction of heat would leave a poor thermoelectric."]}, "run_times": {"this_property": ["r²SCAN single point, 2 runs (12 atoms): 11 s (45 k-points) and 29 s (240 k-points) on 4 vCPUs (AMD EPYC).", "r²SCAN single point with band energies, 2 runs (12 atoms, 144 k-points): 21 s (bands at 137 k-points) and 38 s (bands at 398 k-points) on 16 vCPUs (AMD EPYC).", "r²SCAN single point with band energies, 2 runs (12 atoms, 144 k-points): 23 s (bands at 21 k-points) and 28 s (bands at 15 k-points) on 4 vCPUs (AMD EPYC).", "r²SCAN+SOC single point with band energies, 13 runs (12 atoms, 144 k-points): from 20 s (bands at 8 k-points) to 70 s (bands at 67 k-points) on 16 vCPUs, summing to 9.3 min.", "Gaussian-process model of a hybrid's correction to the bands, 5 runs: 2 to 3 s each on 4 vCPUs (Intel Xeon), summing to 13 s.", "HSE06+SOC single point with band energies, 5 runs (12 atoms, 18 k-points, light settings): from 51 s (bands at 9 k-points) to 1.8 min (bands at 12 k-points) on 32 vCPUs, summing to 6.4 min.", "r²SCAN+SOC single point with band energies, 11 runs (12 atoms, 144 k-points): from 60 s to 5.1 min (both of those: bands at 94 k-points) on 16 vCPUs (Intel Xeon), summing to 17 min.", "BoltzTraP2, band interpolation and Boltzmann transport, 4 runs (12 atoms, 8 bands): from 10 s to 27 s (both of those: 1,657 irreducible k-points) on 4 vCPUs (AMD EPYC), summing to 68 s.", "BoltzTraP2, band interpolation and search for valleys (12 atoms, 8 bands, 633 irreducible k-points): 5 s on 4 vCPUs (AMD EPYC).", "Together these used 11 vCPU-hours."]}}